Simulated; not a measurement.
{"formula": "Zr4ZnSnC2", "space_group": "P-6m2", "property": "Mössbauer parameters", "of": {"nucleus": "119Sn"}, "method": {"name": "r²SCAN", "program": "dft", "known_error": "In our tests its isomer shifts missed 27 measured ones by 0.12 mm/s on average, and its splittings were typically a quarter off, and too large for tin(II)."}, "notes": ["The parameters are for atoms at rest. Velocities are for the γ ray of 23.87 keV. The splitting has the sign of eQVzz, for the excited level's tabulated quadrupole moment Q of −132 mb (Stone, IAEA, INDC(NDS)-0833, 2021).", "The isomer shift is against CaSnO₃ or SnO₂, from the density at the nucleus by a straight line that is fitted to the measured shifts of 27 sites. How well it ranks similar crystals hasn't been tested.", "Spin–orbit coupling is left out, which can move the gradients at and beside Sn. In our tests it moved some heavy elements' by next to nothing, and Bi's in Bi₂Se₃ by over half."], "structure": {"cell": {"a": 3.35, "c": 14.474}, "sites": [["Zr", "2g", 0, 0, 0.3316], ["Zr", "2h", "1/3", "2/3", 0.1579], ["Zn", "1a", 0, 0, 0], ["Sn", "1d", "1/3", "2/3", 0.5], ["C", "2i", "2/3", "1/3", 0.2449]], "relaxed_in": "r²SCAN", "starting_structure": "a calculated one from the Open Quantum Materials Database"}, "values": {"sites": {"Sn": {"isomer_shift_mm_per_s": 2.08, "quadrupole_splitting_mm_per_s": 2.68, "Vzz_1e21_V_per_m2": -32.3, "asymmetry": 0, "Vzz_axis": "along c"}}}, "ground_state": {"method": "r²SCAN", "program": "dft", "energy_above_hull_meV_per_atom": 69, "magnetic_order": "none"}, "notes_on_the_results": {"notes": ["By Löwdin's projections, Sn's valence shell holds 1.45 s and 2.86 p electrons, of which the p orbital along the axis of Vzz holds 1.23 electrons, and the two across it 0.82 each on average. These counts move charge from anions to cations, so they compare only between sites with like neighbours, and to about 0.03 electron. In our tests such counts followed large changes of a gradient, but not always those of about 10%. In a few test crystals an s electron was worth about +3.6 mm/s of shift, and a p electron −0.4."]}, "run_times": {"this_property": ["r²SCAN single point with electric field gradients (8 atoms, 3,456 k-points): 17 s on 16 vCPUs (AMD EPYC).", "r²SCAN single point with electric field gradients (8 atoms, 1,805 k-points): 33 s on 4 vCPUs (Intel Xeon).", "r²SCAN single point (8 atoms, 900 k-points): 22 s on 4 vCPUs (AMD EPYC).", "Together these used 8.2 vCPU-minutes."]}}